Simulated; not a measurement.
{"formula": "C12H18N4Se2", "space_group": "C2/c", "property": "refractive index and optical absorption", "method": {"name": "r²SCAN+rVV10 by independent particles, moved to HSE06's gap, without excitons, local fields, phonons or spin–orbit coupling", "program": "dft", "known_error": "In our tests on three crystals of molecules or rare-gas atoms the refractive index was 6 to 9% too high, partly because their relaxed cells are denser than the measured ones."}, "notes": ["Local fields, which are strong in a molecule or a molecular ion, would lower the index most along its bonds, and can halve the birefringence.", "The onsets rest on HSE06's gap, which is too narrow in such crystals, and leave out excitons, which lower a real edge and so take back much of that error, or reverse it. In our two tests, that gap lay 0.3 and 0.4 eV above the measured edge of absorption.", "Coordinates of k are in the reciprocal axes of the conventional cell.", "The remaining notes are on the crystal's structure and ground state.", "In a crystal of molecules, the gap in r²SCAN+rVV10 was typically 35 to 45% narrower than by G₀W₀ in our tests."], "structure": {"cell": {"a": 11.343, "b": 8.747, "c": 14.084, "beta": 106.63}, "sites": [["C", "8f", 0.0406, 0.131, 0.1206], ["C", "8f", 0.0499, 0.4309, 0.6374], ["C", "8f", 0.0616, 0.4914, 0.5392], ["C", "8f", 0.078, 0.1491, 0.6306], ["C", "8f", 0.1129, 0.2286, 0.8768], ["C", "8f", 0.115, 0.0737, 0.8812], ["H", "8f", 0.0161, 0.4989, 0.8374], ["H", "8f", 0.0421, 0.2011, 0.4024], ["H", "8f", 0.0936, 0.1414, 0.0674], ["H", "8f", 0.0986, 0.1671, 0.1934], ["H", "8f", 0.1082, 0.3978, 0.0537], ["H", "8f", 0.1227, 0.4159, 0.5128], ["H", "8f", 0.1385, 0.4349, 0.6943], ["H", "8f", 0.1831, 0.3118, 0.8766], ["H", "8f", 0.1873, -0.0085, 0.8864], ["N", "8f", 0.0024, 0.0265, 0.623], ["N", "8f", 0.0062, 0.2736, 0.6302], ["Se", "8f", 0.2431, 0.145, 0.6405]], "relaxed_in": "r²SCAN+rVV10", "starting_structure": "a measured one from the Crystallography Open Database"}, "values": {"refractive_index_at_long_wavelengths": 1.83, "electronic_permittivity": 3.34, "refractive_index_at_589_nm": 1.88, "refractive_index_at_589_nm_by_polarisation": {"nearly perpendicular to the ab plane": 1.68, "along b": 1.88, "at 4° from a": 2.06}, "birefringence_at_long_wavelengths": 0.33, "birefringence_at_589_nm": 0.384, "abbe_number": 21, "onset_of_direct_absorption_at_1_per_μm_eV": 4.19, "onset_above_band_gap_eV": 0.26, "onset_of_direct_absorption_at_10_per_μm_eV": 4.23, "direct_absorption_at_589_nm_per_μm": 0, "efficiency_of_an_ideal_solar_cell_0.5_μm_thick_by_direct_absorption_percent": 0.0}, "ground_state": {"method": "r²SCAN+rVV10", "program": "dft", "energy_above_hull_meV_per_atom": 154, "magnetic_order": "none"}, "notes_on_the_results": {"notes": ["Every transition is moved up by 0.73 eV, which makes the least direct gap 4.19 eV, as in HSE06. The band gap in HSE06 is 3.93 eV, and without phonons nothing is absorbed between the two.", "The transition across r²SCAN+rVV10's least direct gap, at a point near k = (1, 0.14, 0), is forbidden or nearly so: its Kane energy 2|p|²/m is under 0.01 eV. The first transition at that point whose mean Kane energy is 1 eV or more lies 0.08 eV higher. But absorption is strong just above that gap, so the transition across the least direct gap doesn't describe the edge.", "Some polarisation reaches 1 per μm at 4.19 eV, and at 4.29 eV all of them do, a spread of 0.10 eV. The first polarisation lies at 7° from a and the last nearly perpendicular to the ab plane, 87° apart.", "Up to 11 eV, the mean ε₂, smoothed by 0.1 eV, has peaks of 3.1 at 5.1 eV, 4.2 at 7.3 eV and 3.2 at 10.3 eV.", "The remaining notes are on the crystal's structure and ground state.", "Its volume ends 7% smaller than in the measured structure from which it began. The calculation leaves out thermal and zero-point expansion."]}, "run_times": {"this_property": ["HSE06 single point with band energies (72 atoms, 9 k-points, bands at 7 k-points): 30 s on 16 vCPUs (AMD EPYC).", "r²SCAN+rVV10 single point with independent-particle optics (72 atoms, 30 k-points, 285 bands, k·p interpolation between the k-points): 65 s on 16 vCPUs (Intel Xeon).", "r²SCAN+rVV10 single point with independent-particle optics (72 atoms, 30 k-points, 1 k-point for the optics, 99 empty bands): 36 s on 16 vCPUs (Intel Xeon).", "Together these used 35 vCPU-minutes."]}}